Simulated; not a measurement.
{"formula": "LiHSeO3", "space_group": "P2_12_12_1", "property": "Bader charges", "method": {"name": "r²SCAN, with Bader's analysis of the density", "program": "our DFT code", "known_error": "In our tests on over 100 crystals, our DFT code's and VASP's mean charges of an element differed by 0.01 e in the median, and by about 0.3 e at most, in perchlorates, where our DFT code's match a calculation with all the electrons."}, "notes": ["A Bader charge is not an oxidation state: in a salt it's usually smaller, and in an alloy it also counts how the atoms share the space.", "Our own script averages the atoms' charges, and gives any maximum of the density on a bond between two like atoms of a non-metal or metalloid to those atoms.", "The remaining notes are on the crystal's structure and ground state.", "The gap in r²SCAN is typically 20 to 30% too narrow, by our tests."], "values": {"mean_charges_e": {"Li": 0.91, "H": 0.64, "Se": 2.08, "O": -1.21}, "mean_basin_volumes_Å3": {"Li": 3.1, "H": 1.5, "Se": 17.1, "O": 17.4}}, "structure": {"cell": {"a": 5.058, "b": 5.223, "c": 11.191}, "sites": [["Li", "4a", 0.0067, 0.0666, 0.1671], ["H", "4a", 0.0174, 0.0626, 0.5803], ["Se", "4a", 0.1182, 0.4845, 0.6027], ["O", "4a", 0.1424, 0.4135, 0.1929], ["O", "4a", 0.1808, 0.1437, 0.6155], ["O", "4a", 0.2366, 0.5422, 0.4658]], "relaxed_in": "r²SCAN", "starting_structure": "a calculated one from the Materials Project"}, "ground_state": {"method": "r²SCAN", "program": "our DFT code", "energy_above_hull_meV_per_atom": 0, "magnetic_order": "none"}, "run_times": {"this_property": ["Our DFT code, r²SCAN single point with Bader charges (24 atoms, 144 k-points): 14 s on 16 vCPUs (AMD EPYC)."]}}